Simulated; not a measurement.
{"formula": "LaGaO3", "space_group": "Pnma", "property": "the elastic constants, and the bulk, shear and Young's moduli", "method": {"name": "small strains, starting from the crystal as relaxed in PBE", "program": "our DFT code", "run_in": "PBE", "as_run": ["Our DFT code strained the relaxed crystal, in PBE."], "in_general": "The cell is strained slightly along each independent direction, its atoms are relaxed, and the elastic constants are read from the stresses, in the ground state's own method and magnetic order. The moduli are Hill's means for a dense polycrystal at 0 K. They say how a perfect crystal gives at first, and nothing of when it yields or breaks. Our DFT code, VASP or ABINIT gives the forces and stresses, and our own scripts fit the constants to them. Outside our DFT code they also relax the atoms, and they correct VASP's stress for its cutoff."}, "notes": ["Our DFT code strained the relaxed crystal, in PBE."], "structure": {"cell": {"a": 5.586, "b": 7.879, "c": 5.56}, "sites": [["La", "4c", 0.0329, 0.25, 0.4923], ["Ga", "4a", 0, 0, 0], ["O", "4c", -0.0151, 0.25, 0.9237], ["O", "8d", 0.2159, 0.5411, 0.7169]], "relaxed_in": "PBE", "starting_structure": "a measured one from the Crystallography Open Database"}, "values": {"bulk_modulus_in_GPa": 155, "shear_modulus_in_GPa": 76, "Young's_modulus_in_GPa": 195}, "notes_on_the_results": {"notes": ["Elastic constants in GPa (atoms relaxed under strains of about 1%, x along a and y in the plane of a and b): C₁₁ = 223, C₁₂ = 101, C₁₃ = 101, C₂₂ = 238, C₂₃ = 127, C₃₃ = 282, C₄₄ = 87.2, C₅₅ = 63.7, C₆₆ = 94.9.", "A polycrystal, by Hill's mean: bulk modulus 155 GPa, shear modulus 75.5 GPa, Young's modulus 195 GPa, Poisson's ratio 0.29."]}, "run_times": {"this_calculation": ["Our DFT code, PBE relaxation in a fixed cell for the elastic constants, 6 runs (20 atoms, 72 k-points): from 14 s (5 steps) to 19 s (6 steps) on 16 vCPUs (AMD EPYC), summing to 97 s.", "Our DFT code, PBE relaxation in a fixed cell for the elastic constants (20 atoms, 72 k-points, 1 step): 11 s on 4 vCPUs (AMD EPYC).", "Together these used 27 vCPU-minutes."]}}